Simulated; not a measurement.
{"what": "The passage of one Ag atom through monolayer 1T-ZrS₂ with one S vacancy in the upper face.", "series": ["Metals through monolayer 1T-ZrS₂ with one S vacancy in the upper face (the metal changes)", "Ag through openings in monolayer 1T-ZrS₂ (the opening changes)", "Ag through sheets with one chalcogen vacancy in the upper face (the sheet changes)"], "method": "Plane-wave PAW DFT in our DFT code, with a smooth cutoff about 420 eV, Gaussian smearing of 0.01 eV, a dipole correction and a search for lower electronic states at each minimum and top. Structures, and every value that names no other method, are from r²SCAN+rVV10 on Γ alone, at its own lattice constant. The values of HSE06+rVV10, rev-vdW-DF2, RPBE are single points at those structures, and not their own minima or saddles. HSE06's rVV10 has our DFT code's own fitted damping. RPBE has no dispersion. Each value under energies includes the change that r²SCAN+rVV10 gave on a Γ-centred 3×3 k-mesh. The periodic cell is neutral, with one guest, and the sheet free-standing, with no substrate, metal film or field. Energies are static, with no zero-point or thermal terms, and with collinear spin and no spin–orbit coupling.", "search": "The learned potential PET-MAD-S 1.6 proposed the structures: it dropped the atom on up to ten spots of each face (or of one, where they're alike) and put it at 16 random places in the sheet, all within 2.7 Å of the defect's middle, and relaxed 15 ways through, of which 1 had its minima relaxed in DFT. The minima and tops given here were then relaxed in r²SCAN+rVV10, with every atom free and the cell fixed, the tops by a climbing elastic band. The atom was also dropped into the widest channel in r²SCAN+rVV10 itself. The path is the lowest over all those hops, which may be joined through copies by symmetry. Hops that looked far lower than the highest weren't climbed. No path was tried on which the atom stays behind in place of one of the sheet's, so a lower route may exist.", "lab_check": "The barriers are unchecked, as we found no measured one for a metal's passage through a known opening. Against related measurements, mostly on supported sheets or bulk crystals, r²SCAN+rVV10 missed two of our marks. Taking a top under the free atom's energy plus 0.3 eV as passable, it gave 4 of 5 reported outcomes (3 of them inferred with DFT's help), but not the only one that was blocked, Au at bilayer silica. For K on graphene it gave a binding 46% (0.46 eV) stronger, and a height just over 7% lower, than those on graphite, against marks of 25% and 7%. It met our marks on 6 bond lengths in graphene's holes (1.2% off on average; 4 are EXAFS fits of N-doped carbon powders) and on adatoms' sites and magnetism (5 of 6 right, but not Co's site).", "known_errors": "The search can miss a lower path or minimum. A second one, with other random starts and twice the effort, moved 5 of 58 random cases' barriers by over 0.1 eV: one down by 0.4 eV (53%), and four up by 8 to 14%. Another learned potential led DFT to a barrier over 0.1 eV lower in 2 of 27 (by 4 to 5%), and to such a deeper minimum in 1 of 28 (by 7% of its binding). Cells about twice as large moved 10 barriers by 0.05 eV on average (1.5% of their mean, but 45% of the smallest), and their binding energies by up to 7%, though the cases that depend most on the k-mesh weren't among them. In 4 cases VASP, on the same structures, differed by up to 0.02 eV in the barrier (at most 8%) and up to 0.13 eV in the binding energy (29% of that one).", "definitions": "A minimum counts if the guest has pulled none of the sheet's atoms from its place and lies within 3.5 Å of the defect's axis, or else only where no other was found. A landing is the lowest such one that an atom dropped from that side relaxed into, which can lie within the sheet, or at which the proposed paths stopped at over 1.9 Å from the middle on that side, if the way from there has the same top. A barrier is the path's top over that landing, so it leaves out the energy to get away again afterwards. The binding energy is the free atom's and the empty sheet's, less that of the deepest minimum that counts, which needn't lie on the path. A height is over the sheet's middle plane, as that lies about the atom. The solid metal is fcc Ag.", "empty_sheet": {"cell": "Zr16S31", "unstrained_lattice_constant_A": 3.678, "faces_are_alike": false, "widest_straight_channel_radius_to_the_nuclei_A": 2.06, "cell_moment_muB": {"r²SCAN+rVV10": 0.0, "HSE06+rVV10": 0.0, "rev-vdW-DF2": 0.0, "RPBE": 0.0}, "highest_filled_and_lowest_empty_level_from_the_upper_vacuum_eV": {"r²SCAN+rVV10": [-5.3, -5.15], "HSE06+rVV10": [-5.33, -5.0]}, "about": "This is the lowest form that was found from starts near the plain cut. One whose atoms have hopped to other sites could be lower.", "largest_move_as_the_opening_relaxed_A": 0.44}, "free_atom_moment_muB": {"r²SCAN+rVV10": 1.0, "HSE06+rVV10": 1.0, "rev-vdW-DF2": 1.0, "RPBE": 1.0}, "energies": {"barrier_from_above_eV": {"r²SCAN+rVV10": 2.87, "HSE06+rVV10": 2.94, "rev-vdW-DF2": 2.75, "RPBE": 2.97}, "barrier_from_below_eV": {"r²SCAN+rVV10": 1.45, "HSE06+rVV10": 1.48, "rev-vdW-DF2": 1.41, "RPBE": 1.87}, "binding_energy_eV": {"r²SCAN+rVV10": 2.92, "HSE06+rVV10": 2.8, "rev-vdW-DF2": 2.6, "RPBE": 1.81}, "top_over_the_free_atom_eV": {"r²SCAN+rVV10": -0.04, "HSE06+rVV10": 0.14, "rev-vdW-DF2": 0.15, "RPBE": 1.16}, "deepest_minimum_over_the_solid_metal_eV": {"r²SCAN+rVV10": 0.25}, "top_over_the_solid_metal_eV": {"r²SCAN+rVV10": 3.12}, "deepest_minimum_over_an_adatom_on_the_perfect_sheet_eV": {"r²SCAN+rVV10": -1.19, "HSE06+rVV10": -1.24, "rev-vdW-DF2": -1.11, "RPBE": -0.94}, "top_over_an_adatom_on_the_perfect_sheet_eV": {"r²SCAN+rVV10": 1.68, "HSE06+rVV10": 1.7, "rev-vdW-DF2": 1.64, "RPBE": 2.03}}, "agreement": {"barrier_from_above": "The 4 functionals span 0.22 eV (8% of r²SCAN+rVV10's value), and agree on the sign.", "binding_energy": "The 4 functionals span 1.11 eV (38% of r²SCAN+rVV10's value), and agree on the sign.", "top_over_the_free_atom": "The 4 functionals span 1.20 eV, and differ in sign."}, "rates": {"about": "log₁₀ of the passages a second of an atom at the upper landing, by Arrhenius's law with an assumed, and not calculated, attempt frequency of 10¹³ per second. It leaves out getting away on the far side, and the atom's leaving by easier ways.", "at_100_C": {"r²SCAN+rVV10": -25.8, "HSE06+rVV10": -26.7, "rev-vdW-DF2": -24.1, "RPBE": -27.1, "spread_in_decades": 3.0}, "at_400_C": {"r²SCAN+rVV10": -8.5, "HSE06+rVV10": -9.0, "rev-vdW-DF2": -7.6, "RPBE": -9.2, "spread_in_decades": 1.6}}, "landing_from_above": {"height_A": 1.75, "nearest_neighbours_A": {"Zr": [2.94, 2.94, 2.94]}, "guest_hirshfeld_moment_muB": 0.0, "guest_bader_charge_e": -0.34, "largest_move_of_a_sheet_atom_A": 0.19, "cell_moment_muB": {"r²SCAN+rVV10": 1.0, "HSE06+rVV10": 1.0, "rev-vdW-DF2": 1.0, "RPBE": 1.0}, "about_the_moments": "On the finer k-mesh r²SCAN+rVV10 gives the cell 0.77 μB, so these moments, and the splitting of any levels, come partly from the coarser one.", "highest_filled_and_lowest_empty_level_from_the_upper_vacuum_eV": {"r²SCAN+rVV10": [-5.16, -5.06], "HSE06+rVV10": [-5.19, -4.9]}}, "landing_from_below": {"height_A": -2.75, "nearest_neighbours_A": {"S": [2.53, 2.54, 2.54]}, "guest_hirshfeld_moment_muB": 0.0, "guest_bader_charge_e": 0.53, "largest_move_of_a_sheet_atom_A": 0.08, "cell_moment_muB": {"r²SCAN+rVV10": 1.0, "HSE06+rVV10": 1.0, "rev-vdW-DF2": 1.0, "RPBE": 1.0}, "about_the_moments": "On the finer k-mesh r²SCAN+rVV10 gives the cell 1.22 μB, so these moments, and the splitting of any levels, come partly from the coarser one.", "highest_filled_and_lowest_empty_level_from_the_upper_vacuum_eV": {"r²SCAN+rVV10": [-5.27, -5.18], "HSE06+rVV10": [-5.31, -5.03]}}, "top_of_the_path": {"height_A": -0.27, "nearest_neighbours_A": {"S": [2.49, 2.49, 2.49], "Zr": [2.62, 2.62, 2.62]}, "guest_hirshfeld_moment_muB": 0.26, "guest_bader_charge_e": -0.18, "largest_move_of_a_sheet_atom_A": 0.18, "cell_moment_muB": {"r²SCAN+rVV10": 1.0, "HSE06+rVV10": 1.0, "rev-vdW-DF2": 1.0, "RPBE": 1.0}, "highest_filled_and_lowest_empty_level_from_the_upper_vacuum_eV": {"r²SCAN+rVV10": [-5.41, -5.22], "HSE06+rVV10": [-5.45, -5.06]}, "energy_of_bending_the_sheet_alone_eV": 0.96}, "path": {"about": "From above to below, in r²SCAN+rVV10, without the finer mesh. Energies count from the landing from above, and the images' include the smearing's entropy.", "steps": [{"minimum_eV": 0.0, "height_A": 1.75, "nearest_neighbours_A": {"Zr": [2.94, 2.94, 2.94]}}, {"hop": "climbed", "top_eV": 2.78, "images_height_A": [1.75, 1.34, 0.59, -0.27, -0.88, -1.6, -2.13, -2.75], "images_eV": [0.0, 0.34, 1.84, 2.78, 2.43, 1.85, 1.5, 1.29], "images_cell_moment_muB": [1.0, 1.0, 1.0, 1.0, 1.0, 1.0, 1.0, 1.0]}, {"minimum_eV": 1.29, "height_A": -2.75, "nearest_neighbours_A": {"S": [2.53, 2.54, 2.54]}}], "crosses_this_far_from_the_axis_A": 0.0}, "structures": {"about": "Cartesian positions in Å, from r²SCAN+rVV10, of the guest and of 24 of the sheet's atoms about its way.", "cell": [[14.714, 0.0, 0.0], [-7.357, 12.742, 0.0], [0.0, 0.0, 17.0]], "empty": ["Zr -2.12 1.22 -0.30", "S -1.79 -1.03 -1.42", "S -1.84 3.08 1.37", "S -3.85 2.22 -1.59", "Zr 0.00 -2.44 -0.30", "S 1.75 -3.13 1.37", "S 0.00 -4.44 -1.59", "Zr 2.12 1.22 -0.30", "S 3.59 0.05 1.37", "S 1.79 -1.03 -1.42", "Zr 0.00 4.25 0.01", "S 1.84 3.08 1.37", "S 0.00 2.06 -1.42", "S -1.85 5.32 -1.41", "Zr 3.68 -2.12 0.01", "S 3.68 -4.26 -1.41", "S 5.53 -1.05 -1.41", "S 3.85 2.22 -1.59", "S 1.85 5.32 -1.41", "S -3.59 0.05 1.37", "S -5.53 -1.05 -1.41", "Zr -3.68 -2.12 0.01", "S -1.75 -3.13 1.37", "S -3.68 -4.26 -1.41"], "landing_from_above": ["Ag 0.00 0.00 1.61", "Zr -1.95 1.13 -0.28", "S -1.86 -1.07 -1.55", "S -1.80 3.07 1.38", "S -3.80 2.19 -1.50", "Zr 0.00 -2.25 -0.28", "S 1.76 -3.09 1.38", "S 0.00 -4.39 -1.50", "Zr 1.95 1.13 -0.28", "S 3.56 0.02 1.38", "S 1.86 -1.07 -1.55", "Zr 0.00 4.25 -0.03", "S 1.80 3.07 1.38", "S 0.00 2.15 -1.55", "S -1.87 5.31 -1.41", "Zr 3.69 -2.13 -0.03", "S 3.66 -4.27 -1.42", "S 5.53 -1.03 -1.41", "S 3.80 2.19 -1.50", "S 1.87 5.31 -1.41", "S -3.56 0.02 1.38", "S -5.53 -1.03 -1.41", "Zr -3.69 -2.13 -0.03", "S -1.76 -3.09 1.38", "S -3.66 -4.27 -1.41"], "landing_from_below": ["Ag 0.00 -0.01 -2.86", "Zr -2.13 1.24 -0.28", "S -1.83 -1.06 -1.46", "S -1.82 3.08 1.37", "S -3.84 2.22 -1.58", "Zr -0.01 -2.47 -0.27", "S 1.76 -3.11 1.37", "S 0.00 -4.44 -1.58", "Zr 2.13 1.24 -0.27", "S 3.58 0.04 1.37", "S 1.83 -1.05 -1.45", "Zr 0.00 4.32 0.03", "S 1.82 3.08 1.38", "S 0.00 2.11 -1.46", "S -1.85 5.31 -1.43", "Zr 3.74 -2.16 0.03", "S 3.67 -4.27 -1.41", "S 5.53 -1.05 -1.42", "S 3.85 2.21 -1.58", "S 1.86 5.31 -1.43", "S -3.58 0.04 1.37", "S -5.53 -1.05 -1.43", "Zr -3.74 -2.16 0.03", "S -1.76 -3.11 1.38", "S -3.67 -4.27 -1.42"], "top_of_the_path": ["Ag 0.00 0.00 -0.39", "Zr -2.26 1.31 -0.25", "S -1.92 -1.11 -1.51", "S -1.87 3.13 1.38", "S -3.94 2.27 -1.63", "Zr 0.00 -2.61 -0.26", "S 1.77 -3.18 1.38", "S 0.00 -4.55 -1.63", "Zr 2.26 1.31 -0.25", "S 3.64 0.06 1.38", "S 1.92 -1.11 -1.51", "Zr 0.00 4.27 0.01", "S 1.87 3.13 1.38", "S 0.00 2.22 -1.50", "S -1.85 5.34 -1.40", "Zr 3.70 -2.14 0.01", "S 3.70 -4.28 -1.40", "S 5.55 -1.06 -1.40", "S 3.94 2.27 -1.63", "S 1.85 5.34 -1.40", "S -3.64 0.06 1.38", "S -5.55 -1.06 -1.40", "Zr -3.70 -2.14 0.01", "S -1.77 -3.18 1.38", "S -3.70 -4.28 -1.40"]}, "run_times": ["relaxation with r²SCAN+rVV10 in our DFT code (3 atoms): 7 s on 8 vCPUs (AMD EPYC).", "starting structures, relaxed by the learned potential PET-MAD-S 1.6 (47 atoms): 32 s on 4 vCPUs (AMD EPYC).", "r²SCAN+rVV10 relaxations in our DFT code, with searches for lower electronic states, 22 runs (47 to 48 atoms): 45 to 252 s each on 16 vCPUs (AMD EPYC).", "a search for resting places and paths, by the learned potential PET-MAD-S 1.6 (48 atoms): 333 s on 8 vCPUs (AMD EPYC).", "r²SCAN+rVV10 climbing elastic band in our DFT code, with a search for lower electronic states at its top (48 atoms): 613 s on 16 vCPUs (AMD EPYC).", "single points in our DFT code, with searches for lower electronic states, by r²SCAN+rVV10, rev-vdW-DF2, RPBE, 5 runs (1 to 48 atoms): 34 to 834 s each on 16 vCPUs (AMD EPYC).", "HSE06+rVV10 single point in our DFT code, started from r²SCAN+rVV10's, with searches for lower electronic states, 5 runs (1 to 48 atoms): 17 to 64 s each on one H200.", "single points in our DFT code, with searches for lower electronic states, by r²SCAN+rVV10 (47 atoms): 92 s on 16 vCPUs (AMD EPYC).", "r²SCAN+rVV10 relaxation of the solid metal in our DFT code (1 atoms): 7 s on 8 vCPUs (AMD EPYC)."]}